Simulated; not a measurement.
{"formula": "Pd2SbTe2", "space_group": "C2/m", "property": "Mössbauer parameters", "of": {"nucleus": "121Sb"}, "method": {"name": "r²SCAN", "program": "dft", "known_error": "In our tests its isomer shifts missed 16 measured ones by 0.5 mm/s on average, and its quadrupole couplings missed 83 measured ones of various elements, three of them Sb's, by 10% in the median."}, "notes": ["The parameters are for atoms at rest. Velocities are for the γ ray of 37.13 keV. The coupling is eQVzz, for the ground level's tabulated quadrupole moment Q of −543 mb (Stone, IAEA, INDC(NDS)-0833, 2021).", "The isomer shift is against InSb, from the density at the nucleus by a straight line that is fitted to the measured shifts of 16 sites. In our tests that line put InSb itself at +0.47 mm/s, and not at zero. How well it ranks similar crystals hasn't been tested.", "Spin–orbit coupling is left out, which can move the gradients at and beside Sb and Te. In our tests it moved some heavy elements' by next to nothing, and Bi's in Bi₂Se₃ by over half."], "caution": "The crystal's structure or ground state is in some doubt; see the notes after the results.", "values": {"sites": {"Sb": {"isomer_shift_mm_per_s": -1.09, "quadrupole_coupling_mm_per_s": 9.49, "Vzz_1e21_V_per_m2": -21.7, "asymmetry": 0.76, "Vzz_axis": "along a"}}}, "structure": {"cell": {"a": 7.582, "b": 3.964, "c": 8.239, "beta": 110.7}, "sites": [["Pd", "4i", 0.3751, 0, 0.1725], ["Sb", "2a", 0, 0, 0], ["Te", "4i", 0.2492, 0, 0.6516]], "relaxed_in": "r²SCAN", "starting_structure": "a calculated one from the Alexandria database"}, "ground_state": {"method": "r²SCAN", "program": "dft", "energy_above_hull_meV_per_atom": 111, "magnetic_order": "none"}, "notes_on_the_results": {"notes": ["By Löwdin's projections, Sb's valence shell holds 1.71 s and 3.25 p electrons, of which the p orbital along the axis of Vzz holds 1.22 electrons, and the two across it 1.02 each on average. These counts move charge from anions to cations, so they compare only between sites with like neighbours, and to about 0.03 electron. In our tests an imbalance of under 0.2 electron followed the gradient poorly. In a few test crystals an s electron was worth about −19 mm/s of shift, and a p electron +1.", "The remaining notes are on the crystal's structure and ground state.", "The crystal lies 111 meV per atom above another structure of this formula, one built by analogy with a form of Ni₂SbTe₂, in space group P6_3/mmc."]}, "run_times": {"this_property": ["r²SCAN single point with electric field gradients, 2 runs (5 atoms): 18 s (1,536 k-points) and 44 s (3,630 k-points) on 16 vCPUs (Intel Xeon).", "r²SCAN single point (5 atoms, 882 k-points): 54 s on 4 vCPUs (Intel Xeon).", "Together these used 20 vCPU-minutes."]}}